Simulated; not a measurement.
{"formula": "Cs3Sr2US6", "space_group": "C2/m", "property": "electric field gradients and quadrupole couplings", "method": {"name": "r²SCAN+rVV10", "program": "dft", "known_error": "In our tests on 74 crystals, none a known magnet or with a U, 83 quadrupole couplings lay typically 10% from the measured ones, but small ones can be far off, and in four salts with nearly degenerate d orbitals Fe's Mössbauer splittings were mostly 1.6 to 3 times too large."}, "notes": ["The gradients are for atoms at rest. Vzz is the tensor's principal value of largest size. A coupling is the size of eQVzz/h, for the isotope's tabulated quadrupole moment Q (Stone, IAEA, INDC(NDS)-0833, 2021). A site's number counts its element's sites in the structure's order.", "Spin–orbit coupling is left out, which can move the gradients at and beside U. In our tests it moved some heavy elements' by next to nothing, and Bi's in Bi₂Se₃ by over half.", "The gradients are those of the magnetic state, whose order, uneven filling of the orbitals or slight distortion can give a site a gradient or an asymmetry that the structure's symmetry forbids. Where it makes a site's atoms differ, the largest is given. An NQR line leaves out the hyperfine field of that order, which would split it.", "The remaining notes are on the crystal's structure and ground state.", "A partly filled 5f shell has several states in r²SCAN, and a calculation can end in one that is up to 0.1 eV per atom above the lowest, with another gap and another ranking of the magnetic orders.", "The ground state's moments on uranium are the spins alone, without the orbital moments that spin–orbit coupling brings. The real moments on uranium, and their order, may be quite different, or they may vanish.", "r²SCAN puts the filled 5f levels of uranium too high and the empty ones too low, so the real gap may be much wider than r²SCAN's.", "With spin–orbit coupling a gap in r²SCAN+rVV10 is usually too narrow, so it needn't be nearer the real one than the gap without.", "r²SCAN+rVV10 can choose the wrong magnetic order, or give one to a crystal that really has none."], "caution": "The crystal's structure or ground state is in some doubt; see the notes after the results.", "values": {"sites": {"Cs1": {"Vzz_1e21_V_per_m2": -16.4, "asymmetry": 0.0, "isotope": "133Cs", "quadrupole_coupling_size_MHz": 1.36, "highest_NQR_line_MHz": 0.292}, "Cs2": {"Vzz_1e21_V_per_m2": -14.4, "asymmetry": 0.1, "isotope": "133Cs", "quadrupole_coupling_size_MHz": 1.19, "highest_NQR_line_MHz": 0.256}, "Sr": {"Vzz_1e21_V_per_m2": 3.46, "asymmetry": 0.17, "isotope": "87Sr", "quadrupole_coupling_size_MHz": 25.5, "highest_NQR_line_MHz": 4.24}, "U": {"Vzz_1e21_V_per_m2": null}, "S1": {"Vzz_1e21_V_per_m2": 1.23, "asymmetry": 0.12, "Vzz_axis": "towards a neighbouring U", "isotope": "33S", "quadrupole_coupling_size_MHz": 2.06, "highest_NQR_line_MHz": 1.03}, "S2": {"Vzz_1e21_V_per_m2": 1.2, "asymmetry": 0.29, "Vzz_axis": "towards a neighbouring U", "isotope": "33S", "quadrupole_coupling_size_MHz": 2.02, "highest_NQR_line_MHz": 1.02}}}, "structure": {"cell": {"a": 7.372, "b": 12.737, "c": 8.339, "beta": 106.98}, "sites": [["Cs", "2a", 0, 0, 0], ["Cs", "4g", 0, 0.3241, 0], ["Sr", "4h", 0, 0.1658, 0.5], ["U", "2d", 0, 0.5, 0.5], ["S", "4i", 0.2667, 0, 0.691], ["S", "8j", 0.2112, 0.3508, 0.6862]], "relaxed_in": "r²SCAN+rVV10", "starting_structure": "a calculated one from the Alexandria database"}, "ground_state": {"method": "r²SCAN+rVV10", "program": "dft", "energy_above_hull_meV_per_atom": 0, "magnetic_order": "ferromagnetic", "kind_of_order_is_decided_in_this_method": false}, "notes_on_the_results": {"notes": ["In 10²¹ V/m², Vzz comes out as +5.11 (asymmetry 0.40) at U. That isn't given as a value, since the f shell may be partly filled, and this calculation can't be relied on for which of its orbitals are filled.", "By Löwdin's projections, S1's p orbital along the axis of Vzz holds 1.50 electrons, and the two across it 1.58 each on average; S2's p orbital along the axis of Vzz holds 1.49 electrons, and the two across it 1.58 each on average. These counts move charge from anions to cations, so they compare only between sites with like neighbours, and to about 0.03 electron. In our tests an imbalance of under 0.2 electron followed the gradient poorly.", "The remaining notes are on the crystal's structure and ground state.", "The magnetic order is undecided, since the lowest states are too close to rank with confidence. The spins lie 7.4 Å or more apart and hardly couple, so they would be paramagnetic at all but the lowest temperatures."]}, "run_times": {"this_property": ["r²SCAN+rVV10 single point with electric field gradients (12 atoms, 100 k-points, spin-polarised): 21 s on 16 vCPUs (AMD EPYC).", "r²SCAN+rVV10 single point (12 atoms, 100 k-points, spin-polarised): 30 s on 16 vCPUs (AMD EPYC).", "Together these used 14 vCPU-minutes."]}}